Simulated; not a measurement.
{"formula": "KBa2PaO5", "space_group": "Immm", "property": "electric field gradients and quadrupole couplings", "method": {"name": "r²SCAN", "program": "dft", "known_error": "In our tests on 74 crystals, 83 quadrupole couplings of various elements lay typically 10% from the measured ones, and within 25% four times in five, though small ones can be far off."}, "notes": ["The gradients are for atoms at rest. Vzz is the tensor's principal value of largest size. A coupling is the size of eQVzz/h, for the isotope's tabulated quadrupole moment Q (Stone, IAEA, INDC(NDS)-0833, 2021). A site's number counts its element's sites in the structure's order. The gradients are calculated with harder PAW data than usual, which can change the gradients at elements other than Pa by about a tenth.", "Spin–orbit coupling is left out, which can move the gradients at and beside Pa. In our tests it moved some heavy elements' by next to nothing, and Bi's in Bi₂Se₃ by over half.", "The remaining notes are on the crystal's structure and ground state.", "Few compounds of Pa have been made, so a missing competing phase is likelier than usual.", "Where empty 5f levels set the gap, that in r²SCAN can be far narrower than a hybrid functional's, and we haven't tested it against measurement.", "With spin–orbit coupling a gap in r²SCAN is usually too narrow, so it needn't be nearer the real one than the gap without."], "caution": "Some of these results are doubtful; see the notes after them.", "structure": {"cell": {"a": 4.412, "b": 6.548, "c": 12.514}, "sites": [["K", "2a", 0, 0, 0], ["Ba", "4j", 0.5, 0, 0.2745], ["Pa", "2c", 0.5, 0.5, 0], ["O", "2d", 0.5, 0, 0.5], ["O", "8l", 0, 0.2197, 0.3696]], "relaxed_in": "r²SCAN", "starting_structure": "a calculated one from the Alexandria database"}, "values": {"sites": {"K": {"Vzz_1e21_V_per_m2": 2.26, "asymmetry": 0.09, "isotope": "39K", "quadrupole_coupling_size_MHz": 3.29, "highest_NQR_line_MHz": 1.65}, "Ba": {"Vzz_1e21_V_per_m2": 11.0, "asymmetry": 0.67, "isotope": "137Ba", "quadrupole_coupling_size_MHz": 63.0, "highest_NQR_line_MHz": 33.8}, "Pa": {"Vzz_1e21_V_per_m2": -25.6, "asymmetry": 0.88, "Vzz_axis": "along c"}, "O1": {"Vzz_1e21_V_per_m2": -1.0, "asymmetry": 0.72, "isotope": "17O", "quadrupole_coupling_size_MHz": 0.619, "highest_NQR_line_MHz": 0.171}, "O2": {"Vzz_1e21_V_per_m2": -2.19, "asymmetry": 0.66, "isotope": "17O", "quadrupole_coupling_size_MHz": 1.35, "highest_NQR_line_MHz": 0.379}}}, "ground_state": {"method": "r²SCAN", "program": "dft", "energy_above_hull_meV_per_atom": 40, "magnetic_order": "none"}, "notes_on_the_results": {"notes": ["Where the asymmetry is near 1, Vzz's sign and axis say little."]}, "run_times": {"this_property": ["r²SCAN single point with electric field gradients (9 atoms, 192 k-points, 800 eV cutoff): 65 s on 4 vCPUs (Intel Xeon)."]}}